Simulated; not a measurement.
{"formula": "Cs2PdAs2", "space_group": "Cmcm", "property": "Seebeck coefficient against doping and temperature", "of": {"carriers": "holes"}, "method": {"name": "Boltzmann equation at a constant relaxation time, on HSE06's bands with spin–orbit coupling, as our own script fitted them to its levels and r²SCAN's", "program": "The DFT code and BoltzTraP2 26.3.1", "known_error": "In our tests on 16 doped crystals with gaps under 1 eV in r²SCAN, it missed 66 measured coefficients by 20 μV/K in the median, and nine in ten by under 70."}, "notes": ["BoltzTraP2 interpolated the bands from 365 k-points that symmetry leaves distinct, and misses further points near the edges by about 1 meV.", "Each mass is that of one parabolic band with as many holes and the same conductivity or Seebeck coefficient.", "The values without an axis are for grains of all orientations side by side.", "While one sign of carrier conducts, the coefficient depends on how the relaxation time changes with energy, and not on its length. The second set of values has scattering in proportion to the density of states, which in doped crystals missed measurements by more, nearly always falling short, and sometimes had the wrong sign.", "The highest power factor is sought among the dopings of 10¹⁷ to 10²¹ per cm³ that give the coefficient the carriers' own sign, and leave the Fermi level within 0.5 eV of the gap.", "Doping only moves the Fermi level in the static crystal's bands, which is crude at 10²¹ per cm³. Phonon drag and polarons are left out, and whether the crystal can be so doped or so heated isn't calculated."], "caution": "Some of these results are doubtful; see the notes after them.", "values": {"net_doping_per_cm3": [1e+18, 1e+19, 1e+20, 1e+21], "seebeck_coefficient_microvolt_per_K": {"300 K": [598, 400, 209, 72], "600 K": [690, 492, 296, 121], "900 K": [726, 539, 342, 153]}, "seebeck_coefficient_with_scattering_by_density_of_states_microvolt_per_K": {"300 K": [545, 348, 158, 47], "600 K": [634, 436, 242, 77], "900 K": [673, 487, 290, 106]}, "seebeck_coefficient_by_axis_microvolt_per_K": {"a": {"300 K": [596, 398, 206, 55], "600 K": [675, 476, 280, 98], "900 K": [697, 518, 320, 129]}, "b": {"300 K": [574, 377, 183, 48], "600 K": [666, 468, 274, 127], "900 K": [709, 539, 344, 174]}, "c": {"300 K": [603, 405, 215, 82], "600 K": [701, 503, 308, 131], "900 K": [743, 550, 352, 162]}}, "conductivity_over_relaxation_time_1e18_per_ohm_m_s": {"300 K": [0.024, 0.24, 2.4, 20], "600 K": [0.021, 0.21, 2.1, 18], "900 K": [0.018, 0.17, 1.7, 15]}, "conductivity_over_relaxation_time_by_axis_1e18_per_ohm_m_s": {"a": {"300 K": [0.026, 0.26, 2.6, 19], "600 K": [0.021, 0.21, 2.1, 16], "900 K": [0.017, 0.16, 1.6, 13]}, "b": {"300 K": [0.0057, 0.057, 0.53, 2.8], "600 K": [0.004, 0.04, 0.38, 2.7], "900 K": [0.0032, 0.031, 0.31, 2.6]}, "c": {"300 K": [0.04, 0.4, 4.0, 37], "600 K": [0.037, 0.37, 3.7, 35], "900 K": [0.033, 0.33, 3.3, 30]}}, "undoped_seebeck_coefficient_microvolt_per_K": {"900 K": -206}, "undoped_seebeck_coefficient_with_scattering_by_density_of_states_microvolt_per_K": {"900 K": -266}, "undoped_seebeck_coefficient_by_axis_microvolt_per_K": {"a": {"900 K": -469}, "b": {"900 K": -580}, "c": {"900 K": 208}}, "undoped_conductivity_over_relaxation_time_1e18_per_ohm_m_s": {"900 K": 0.0027}, "undoped_conductivity_over_relaxation_time_by_axis_1e18_per_ohm_m_s": {"a": {"900 K": 0.0038}, "b": {"900 K": 0.00097}, "c": {"900 K": 0.0033}}, "undoped_carriers_of_each_sign_per_cm3": {"900 K": 6e+16}, "fermi_level_below_the_valence_band_top_eV": {"300 K": [-0.12, -0.06, 0.01, 0.14], "600 K": [-0.29, -0.17, -0.05, 0.12], "900 K": [-0.49, -0.31, -0.13, 0.08]}, "conductivity_mass_in_electron_masses": {"300 K": [1.2, 1.2, 1.2, 1.4], "600 K": [1.3, 1.4, 1.4, 1.6], "900 K": [1.6, 1.6, 1.6, 1.9]}, "seebeck_mass_in_electron_masses": {"300 K": [2.2, 2.2, 2.2, 2.5], "600 K": [2.3, 2.3, 2.3, 2.3], "900 K": [2.2, 2.2, 2.2, 2.1]}, "highest_power_factor_over_relaxation_time_1e10_W_per_m_K2_s": {"300 K": 12, "600 K": 28, "900 K": 36}, "doping_at_that_power_factor_per_cm3": {"300 K": 3e+20, "600 K": 6e+20, "900 K": 7e+20}, "seebeck_coefficient_at_that_power_factor_microvolt_per_K": {"300 K": 138, "600 K": 156, "900 K": 177}, "gap_of_these_bands_eV": 1.4}, "structure": {"cell": {"a": 6.997, "b": 14.956, "c": 6.332}, "sites": [["Cs", "4c", 0, 0.2081, 0.25], ["Cs", "4c", 0, 0.5893, 0.25], ["Pd", "4a", 0, 0, 0], ["As", "8g", 0.1714, 0.8979, 0.25]], "relaxed_in": "r²SCAN+rVV10", "starting_structure": "a calculated one from the Materials Project"}, "ground_state": {"method": "r²SCAN+rVV10", "program": "dft", "energy_above_hull_meV_per_atom": 0, "magnetic_order": "none"}, "notes_on_the_results": {"notes": ["The bands are r²SCAN's, corrected by a fit to HSE06's own levels at 50 k-points. Near the edges the fit misses a point that is left out of it by about 15 meV, on average.", "The bands have a gap of 1.40 eV, against a gap of 0.99 eV in r²SCAN with spin–orbit coupling.", "Within 0.3 eV of their top, the valence bands have maxima at the zone-boundary point k = (0, 0, 0.5) (one valley, shared by 2 bands). Here k is in the reciprocal axes of the conventional cell. Near the valence band's top the fit misses one of HSE06's own levels by 52 meV, so a valley there may be only the fit's, and the holes' masses and coefficients may be well off. Valleys with a barrier of under 15 meV between them count as one.", "The undoped crystal's own electrons and holes change the coefficient by 10 μV/K or more up to 10¹⁸ per cm³ at 900 K, and the second set's often at heavier doping and lower temperature too. Those values hang on the gap, and on giving electrons and holes the same relaxation time.", "The undoped values hang on the gap, and the coefficient above all on the assumption that electrons and holes have the same relaxation time. At 900 K they hold only for a perfect crystal, since a real one's defects can outnumber so few carriers. At 300 and 600 K the gap is too wide for the sums to give them.", "The remaining notes are on the crystal's structure and ground state.", "At its size, the gap in r²SCAN+rVV10 is typically 20 to 40% too narrow, by our tests, and can be under half the real one."]}, "run_times": {"this_property": ["r²SCAN single point, 2 runs (10 atoms): 9 s (36 k-points) and 14 s (120 k-points) on 4 vCPUs (AMD EPYC).", "r²SCAN single point with band energies, 3 runs (10 atoms, 36 k-points): from 7 s (bands at 15 k-points) to 12 s (bands at 52 k-points) on 4 vCPUs (AMD EPYC), summing to 30 s.", "r²SCAN+SOC single point with band energies, 8 runs (10 atoms, 36 k-points): from 14 s (bands at 27 k-points) to 75 s (bands at 88 k-points) on 16 vCPUs, summing to 4.3 min.", "Gaussian-process model of a hybrid's correction to the bands, 4 runs: 2 s each on 4 vCPUs (AMD EPYC), summing to 8 s.", "HSE06+SOC single point with band energies, 6 runs (10 atoms, 3×3×3 k-mesh, light settings): from 64 s (bands at 9 k-points) to 85 s (bands at 6 k-points) on 32 vCPUs (AMD EPYC), summing to 7.5 min.", "BoltzTraP2, band interpolation and Boltzmann transport (10 atoms, 8 bands, 365 irreducible k-points): 4 s on 4 vCPUs (AMD EPYC).", "BoltzTraP2, band interpolation and search for valleys (10 atoms, 8 bands, 365 irreducible k-points): 3 s on 4 vCPUs (AMD EPYC).", "Together these used 5.3 vCPU-hours."]}}